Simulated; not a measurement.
{"series": "Core levels after adsorption of the compounds MCl5 on α-cristobalite SiO₂(101) with 2.4 OSiMe₃ and 2.4 OH per nm²", "what_changes": "the central atom M", "about": "These values are gathered from the members' own records, and the series may have further members that aren't given here. A pair of members is compared in the methods that have both. The methods disagree on it if two put it in opposite orders, each by more than any stated margin, and it's otherwise too close to tell if one is within that margin. Signs are counted likewise. A percentage is null where the mean size is within the margin. Agreement between methods doesn't show that they're right.", "quantities": [{"quantity": "shift of the named atom's line from the free molecule's, in eV", "methods_and_checks": ["Plane-wave PAW DFT in VASP 6.6.1, as the difference of total energies with and without a core hole, corrected on a surface for the hole's periodic images. Each functional takes the same structure, which r²SCAN+rVV10 in our DFT code relaxed, mostly from a learned potential's proposal. Each element's binding energies are tied to one measured line, so the functionals' agreement on their size shows little, and it's their changes between members that test them. The runs have a frozen core, and on our test molecules r²SCAN's 2p shifts of Al, Si, P and S were on average 6 to 7% larger than all-electron PySCF's, by up to 0.6 eV, and some metals' were off by as large a share or more. A small shift whose initial- and final-state parts nearly cancel can be off by a larger one. A member with unlike atoms of an element gives the sort that its note names. Unless the quantity names an element, that atom can be of another element from one member to the next, as the one that binds comes first. Outside metals each face has its own zero, its vacuum level, so a change of binding energy between faces includes that of their potentials, and spectra wouldn't show it as it stands. Members can differ in their site and coverage, and their own records have the known errors."], "members": [{"member": "NbCl5", "note": "3d5/2 of Nb in NbCl5, bonded to 5 Cl, and to O of the surface; counted from free NbCl5's Nb bonded to 5 Cl; its own record has a doubt; its sort is unchecked against measurements. Its energy was slow to settle, probably as electrons drifted into a level that the hole pulls down, so every functional's value may include some or all of that transfer.", "r²SCAN": -1.74, "HSE06": -1.61, "PBEsol": -1.79}, {"member": "TaCl5", "note": "4f7/2 of Ta in TaCl5, bonded to 5 Cl, and to O of the surface; counted from free TaCl5's Ta bonded to 5 Cl; its own record has a doubt; its sort is unchecked against measurements. Its energy was slow to settle, probably as electrons drifted into a level that the hole pulls down, so every functional's value may include some or all of that transfer.", "r²SCAN": -1.66, "HSE06": -1.6, "PBEsol": -1.75}], "agreement": {"margin": 0.1, "all methods": {"on_each_member's_sign": {"agree": 2, "disagree": 0}, "on_each_pair's_order": {"agree": 0, "disagree": 0, "too_close_to_tell": 1}}, "HSE06 against r²SCAN": {"on_each_member's_sign": {"agree": 2, "disagree": 0}, "on_each_pair's_order": {"agree": 0, "disagree": 0, "too_close_to_tell": 1}, "mean_difference": 0.095, "mean_absolute_difference_as_percent_of_the_mean_size": 5.6, "mean_absolute_difference_in_changes_between_members_as_percent_of_their_mean_size": null}, "PBEsol against r²SCAN": {"on_each_member's_sign": {"agree": 2, "disagree": 0}, "on_each_pair's_order": {"agree": 0, "disagree": 0, "too_close_to_tell": 1}, "mean_difference": -0.07, "mean_absolute_difference_as_percent_of_the_mean_size": 4.1, "mean_absolute_difference_in_changes_between_members_as_percent_of_their_mean_size": null}}}, {"quantity": "Cl 2p3/2 binding energy from the clean face's vacuum level, in eV", "methods_and_checks": ["Plane-wave PAW DFT in VASP 6.6.1, as the difference of total energies with and without a core hole, corrected on a surface for the hole's periodic images. Each functional takes the same structure, which r²SCAN+rVV10 in our DFT code relaxed, mostly from a learned potential's proposal. Each element's binding energies are tied to one measured line, so the functionals' agreement on their size shows little, and it's their changes between members that test them. The runs have a frozen core, and on our test molecules r²SCAN's 2p shifts of Al, Si, P and S were on average 6 to 7% larger than all-electron PySCF's, by up to 0.6 eV, and some metals' were off by as large a share or more. A small shift whose initial- and final-state parts nearly cancel can be off by a larger one. A member with unlike atoms of an element gives the sort that its note names. Unless the quantity names an element, that atom can be of another element from one member to the next, as the one that binds comes first. Outside metals each face has its own zero, its vacuum level, so a change of binding energy between faces includes that of their potentials, and spectra wouldn't show it as it stands. Members can differ in their site and coverage, and their own records have the known errors."], "members": [{"member": "NbCl5", "note": "2p3/2 of Cl in NbCl5, bonded to Nb; the mean of 4 at 203.86 and 1 at 204.59 in r²SCAN; its sort is unchecked against measurements", "r²SCAN": 204.0, "HSE06": 204.04, "PBEsol": 203.95}, {"member": "MoCl5", "note": "2p3/2 of Cl in MoCl5, bonded to Mo; the mean of 2 at 203.72 and 3 at 204.28 in r²SCAN; its own record has a doubt; its sort is unchecked against measurements. At least one line's energy was slow to settle, probably as electrons drifted into a level that the hole pulls down, so every functional's value may include some or all of that transfer.", "r²SCAN": 204.06, "HSE06": 204.12, "PBEsol": 204.02}, {"member": "TaCl5", "note": "2p3/2 of Cl in TaCl5, bonded to Ta; the mean of 4 at 203.93 and 1 at 204.67 in r²SCAN; its sort is unchecked against measurements", "r²SCAN": 204.08, "HSE06": 204.09, "PBEsol": 204.03}], "agreement": {"margin": 0.1, "all methods": {"on_each_member's_sign": {"agree": 3, "disagree": 0}, "on_each_pair's_order": {"agree": 0, "disagree": 0, "too_close_to_tell": 3}}, "HSE06 against r²SCAN": {"on_each_member's_sign": {"agree": 3, "disagree": 0}, "on_each_pair's_order": {"agree": 0, "disagree": 0, "too_close_to_tell": 3}, "mean_difference": 0.0367, "mean_absolute_difference_as_percent_of_the_mean_size": 0.0, "mean_absolute_difference_in_changes_between_members_as_percent_of_their_mean_size": null}, "PBEsol against r²SCAN": {"on_each_member's_sign": {"agree": 3, "disagree": 0}, "on_each_pair's_order": {"agree": 0, "disagree": 0, "too_close_to_tell": 3}, "mean_difference": -0.0467, "mean_absolute_difference_as_percent_of_the_mean_size": 0.0, "mean_absolute_difference_in_changes_between_members_as_percent_of_their_mean_size": null}}}, {"quantity": "shift from the substrate's own line, of a surface atom that the species has changed, in eV", "methods_and_checks": ["Plane-wave PAW DFT in VASP 6.6.1, as the difference of total energies with and without a core hole, corrected on a surface for the hole's periodic images. Each functional takes the same structure, which r²SCAN+rVV10 in our DFT code relaxed, mostly from a learned potential's proposal. Each element's binding energies are tied to one measured line, so the functionals' agreement on their size shows little, and it's their changes between members that test them. The runs have a frozen core, and on our test molecules r²SCAN's 2p shifts of Al, Si, P and S were on average 6 to 7% larger than all-electron PySCF's, by up to 0.6 eV, and some metals' were off by as large a share or more. A small shift whose initial- and final-state parts nearly cancel can be off by a larger one. A member with unlike atoms of an element gives the sort that its note names. Unless the quantity names an element, that atom can be of another element from one member to the next, as the one that binds comes first. Outside metals each face has its own zero, its vacuum level, so a change of binding energy between faces includes that of their potentials, and spectra wouldn't show it as it stands. Members can differ in their site and coverage, and their own records have the known errors."], "members": [{"member": "NbCl5", "note": "1s of surface O bonded to H and Si, and to Nb of the species; its sort is unchecked against measurements", "r²SCAN": 1.38, "HSE06": 1.42, "PBEsol": 1.28}, {"member": "MoCl5", "note": "1s of surface O bonded to H and Si, and to Mo of the species; its sort is unchecked against measurements", "r²SCAN": 1.39, "HSE06": 1.45, "PBEsol": 1.29}, {"member": "TaCl5", "note": "1s of surface O bonded to H and Si, and to Ta of the species; its sort is unchecked against measurements", "r²SCAN": 1.56, "HSE06": 1.59, "PBEsol": 1.45}], "agreement": {"margin": 0.1, "all methods": {"on_each_member's_sign": {"agree": 3, "disagree": 0}, "on_each_pair's_order": {"agree": 2, "disagree": 0, "too_close_to_tell": 1}}, "HSE06 against r²SCAN": {"on_each_member's_sign": {"agree": 3, "disagree": 0}, "on_each_pair's_order": {"agree": 2, "disagree": 0, "too_close_to_tell": 1}, "mean_difference": 0.0433, "mean_absolute_difference_as_percent_of_the_mean_size": 3.0, "mean_absolute_difference_in_changes_between_members_as_percent_of_their_mean_size": 16.7}, "PBEsol against r²SCAN": {"on_each_member's_sign": {"agree": 3, "disagree": 0}, "on_each_pair's_order": {"agree": 2, "disagree": 0, "too_close_to_tell": 1}, "mean_difference": -0.103, "mean_absolute_difference_as_percent_of_the_mean_size": 7.2, "mean_absolute_difference_in_changes_between_members_as_percent_of_their_mean_size": 5.6}}}]}